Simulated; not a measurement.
{"formula": "Cs2NaBiF6", "space_group": "Fm-3m", "property": "large polarons", "method": {"name": "r²SCAN, by Fröhlich's model and Feynman's solution of it, from the band masses, the Born charges and the vibrations at Γ", "program": "dft", "known_error": "In our tests on six simple semiconductors and halides, the electrons' coupling lay within 20% of the value that follows from measurements in five (listed by Devreese, arXiv:cond-mat/0004497) and was half of it in CuCl (whose measured phonon we took from memory), and holes, edges of d or f bands and compounds of Pb, Bi or Po weren't tested."}, "notes": ["Spin–orbit coupling is left out. Where an edge is made of the levels of Bi, other than s levels, it can change that carrier's mass severalfold, and the other values change with the mass.", "Masses are in electron masses, at the polar phonons' energy from each band edge, and α is the Fröhlich coupling. The model leaves out short-range forces, which can trap a carrier whatever its α.", "The remaining notes are on the crystal's structure and ground state.", "Without spin–orbit coupling, the gap in r²SCAN of a compound of Pb, Bi or Po can be far wider than the real one, as it is in PbTe and Bi₂Te₃.", "With spin–orbit coupling a gap in r²SCAN is usually too narrow, so it needn't be nearer the real one than the gap without."], "values": {"electron_frohlich_coupling": 9.87, "electron_polaron_binding_meV": null, "electron_polaron_mass_m_e": null, "hole_frohlich_coupling": 16.1, "hole_polaron_binding_meV": null, "hole_polaron_mass_m_e": null, "mean_longitudinal_polar_phonon_meV": 34}, "structure": {"cell": {"a": 9.154}, "sites": [["Cs", "8c", 0.25, 0.25, 0.25], ["Na", "4a", 0, 0, 0], ["Bi", "4b", 0.5, 0.5, 0.5], ["F", "24e", 0.2524, 0, 0]], "relaxed_in": "r²SCAN", "starting_structure": "a measured one from the Crystallography Open Database"}, "ground_state": {"method": "r²SCAN", "program": "dft", "energy_above_hull_meV_per_atom": 0, "magnetic_order": "none"}, "notes_on_the_results": {"notes": ["ε∞ is 2.40 and ε₀ is 8.68, and 1/ε∞ − 1/ε₀, as a mean over directions, is 0.301. The longitudinal polar modes that screen most lie between 18 and 48 meV.", "Electrons, at Γ: the conductivity mass is 4.9, and α uses ⟨√m⟩² = 2.5, over 3 bands. Summed over the polar modes, α is 9.87, and with a mean phonon of 34 meV the length √(ħ/2mω) is 6.6 Å. The polaron is bound by 453 meV, and its mass is 520. The bands' mixing, which is left out, would make the polaron heavier. By direction and band, the masses run from about 0.96 to 8.7 or more, so one mass stands for them only roughly. The polaron's binding and mass count as no value, since so strongly coupled a carrier may well trap itself and hop, which a large polaron's model doesn't describe.", "Holes, at W: the conductivity mass is 5.6, and α uses ⟨√m⟩² = 6.8. Summed over the polar modes, α is 16.10, and with a mean phonon of 34 meV the length √(ħ/2mω) is 4.1 Å. The polaron is bound by 1040 meV, and its mass is 8300. By direction and band, the masses run from about 4.4 to 24 or more, so one mass stands for them only roughly. The polaron's binding and mass count as no value, since so strongly coupled a carrier may well trap itself and hop, which a large polaron's model doesn't describe."]}, "run_times": {"this_property": ["r²SCAN DFPT Γ-point phonons, permittivity and Born charges with their ground state (10 atoms, 4×4×4 k-mesh, further k-points of its own for the field's response): 42 s on 4 vCPUs (AMD EPYC).", "r²SCAN single point with band energies, 2 runs (10 atoms, 4×4×4 k-mesh): 11 s (bands at 49 k-points) and 12 s (bands at 56 k-points) on 4 vCPUs (AMD EPYC).", "Together these used 4.3 vCPU-minutes."]}}